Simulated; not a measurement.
{"formula": "C5H11MnNO6", "space_group": "Cc", "property": "altermagnetism and spin splitting", "method": {"name": "r²SCAN+U+rVV10 (U = 1.7 eV on Mn)", "program": "dft", "known_error": "Its classing of a given order agreed with a second analysis for all 137 antiferromagnets in our tests, and r²SCAN overstated the largest splitting by 40% in the one metal that we set against photoemission (Yang et al., arXiv:2405.12575)."}, "notes": ["The remaining notes are on the crystal's structure and ground state.", "In our tests on oxides of divalent Mn or Ni, the gap in r²SCAN with a U was mostly too narrow, by up to 1.8 eV.", "r²SCAN+U+rVV10 can choose the wrong magnetic order, or give one to a crystal that really has none."], "caution": "The crystal's structure or ground state is in some doubt; see the notes after the results.", "structure": {"cell": {"a": 14.338, "b": 8.312, "c": 8.729, "beta": 121.81}, "sites": [["N", "4a", 0.0028, 0.1977, 0.0046], ["H", "4a", 0.0105, 0.3927, 0.8585], ["H", "4a", 0.0525, 0.336, 0.5162], ["H", "4a", 0.0622, 0.2074, 0.8313], ["H", "4a", 0.1118, 0.1677, 0.2836], ["H", "4a", 0.1128, 0.3624, 0.1963], ["H", "4a", 0.1756, 0.1969, 0.1569], ["H", "4a", 0.269, 0.0425, 0.0268], ["H", "4a", 0.2955, 0.4369, 0.4444], ["H", "4a", 0.4169, 0.2626, 0.2247], ["H", "4a", 0.4407, 0.253, 0.5184], ["H", "4a", 0.4903, 0.4264, 0.4873], ["Mn", "4a", 0.3014, 0.2514, 0.7652], ["C", "4a", 0.0534, 0.2031, 0.5175], ["C", "4a", 0.1083, 0.2333, 0.1729], ["C", "4a", 0.2645, 0.4752, 0.0024], ["C", "4a", 0.3287, 0.0281, 0.5114], ["C", "4a", 0.4974, 0.2367, 0.3425], ["O", "4a", 0.1437, 0.1317, 0.6011], ["O", "4a", 0.2504, 0.3331, 0.9453], ["O", "4a", 0.2456, 0.4752, 0.6193], ["O", "4a", 0.3562, 0.1644, 0.5872], ["O", "4a", 0.3653, 0.0299, 0.921], ["O", "4a", 0.4619, 0.3683, 0.9331]], "relaxed_in": "r²SCAN+U+rVV10 (U = 1.7 eV on Mn)", "starting_structure": "a measured one from the Crystallography Open Database"}, "values": {"is_altermagnet": true, "largest_spin_moment_within_a_sphere_μB": 4.27, "wave_type": "d", "mean_splitting_in_the_top_1_eV_of_filled_states_eV": 0.004, "mean_splitting_in_the_bottom_1_eV_of_empty_states_eV": 0.02, "largest_splitting_in_those_filled_states_eV": 0.022, "is_clearly_below_other_sorts_of_order": true, "best_other_order_less_best_altermagnet_meV_per_magnetic_atom": 1.1}, "ground_state": {"method": "r²SCAN+U+rVV10", "program": "dft", "energy_above_hull_meV_per_atom": 120, "magnetic_order": "antiferromagnetic"}, "notes_on_the_results": {"notes": ["In the calculated order, spins are opposed in all of the Mn–Mn pairs at 6.01 Å and in all at 6.04 Å. The real crystal's pattern can be another.", "It is an altermagnet, of d-wave type. No translation or inversion takes one spin's atoms to the other's, but a glide reflection does. So the two spins' bands are split, with a sign that changes across two surfaces through Γ. Of the orders that were searched, the best that isn't an altermagnet lies 1.1 meV per Mn higher. That compares the best order of each sort on the structure and k-points of the search's rougher runs, and so leaves out what each gains by relaxing. An order that alternates from cell to cell is no altermagnet. For each of the 5 distinct ways to double the cell, the one that is most like this order was also run, with no atom moved from this order's own relaxed structure. The lowest of those, which alternates across the (100) planes, lies 1.1 meV per Mn higher. The energy that is given for the best other order counts the lowest of the doubled cells too.", "The splittings leave out spin–orbit coupling, and are between each band and the same band of the other spin at its k-point. A mean splitting is over a mesh of 251 k-points that is skewed to keep off the planes where symmetry allows no splitting. The largest splitting found in the top 1 eV of the filled states is 0.022 eV, between −0.08 and −0.06 eV from the valence top, at the zone-boundary point k = (0.5, 0.5, −0.5). Bands are paired in order of energy, which understates a splitting where they cross. Here k is in the reciprocal axes of the conventional cell.", "The remaining notes are on the crystal's structure and ground state.", "In rougher runs, whose k-points may differ, another magnetic order lies only 2.3 meV per Mn above the one that is given, and has a gap in r²SCAN+U+rVV10 that is about 0.4 eV narrower."]}, "run_times": {"this_property": ["r²SCAN+U+rVV10 single point with band energies (48 atoms, 96 k-points, bands at 125 k-points, spin-polarised): 2.9 min on 16 vCPUs (Intel Xeon).", "r²SCAN+U+rVV10 single point, 6 runs (spin-polarised): from 30 s to 55 s (both of those: 96 atoms, 24 k-points) on 16 vCPUs (Intel Xeon), summing to 4.1 min.", "Together these used 1.9 vCPU-hours."]}}